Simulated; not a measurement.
{"formula": "VH2Cl6", "space_group": "C2", "property": "relaxed structure and formation energy", "method": {"name": "r²SCAN+U+rVV10 (U = 1 eV on V)", "program": "dft", "known_error": "On molecular and organic crystals with hydrogen in our tests, none with a Hubbard U, it put 14 formation energies 0.1 eV per atom below their measured enthalpies, and made volumes 5% too small, on average. Its competing phases and elements may have used any of our builds. Put on one zero, their energies agreed within 0.13 meV per atom in nine of ten, but about one magnetic run in fifty ended in another state."}, "notes": ["A learned potential took the relaxation's first steps, and DFT finished it. No distortion of lower symmetry was looked for, except any that an order of spins or orbitals brings, so the crystal may be unstable against one.", "The hull is built from a list of measured and predicted phases of these elements, in the same method. Most of those were relaxed by a learned potential and then loosely by DFT, which in a few left the potential's cell as it was.", "The energies of the metals with a U, and of O₂, F₂ and Cl₂, each have a shift that is fitted to measured formation enthalpies.", "The formation energy leaves out zero-point energy, which matters with so much hydrogen.", "A label such as V1 counts that element's sites, in the structure's order.", "The formation energy is relative to V's fitted energy, H₂ molecules and Cl₂'s fitted energy.", "Our list of phases has no other structure of this formula, so none was compared.", "In our tests on five chlorides and bromides, the gap in r²SCAN with a U was up to 1.5 eV too narrow.", "r²SCAN+U+rVV10 can choose the wrong magnetic order, or give one to a crystal that really has none.", "A U can give moments to a compound with one d electron that really has none, as it does the metal SrVO₃, and VO₂, whose ions really pair.", "With a U, an order of the d orbitals can distort a crystal far more than it really does."], "caution": "Some of these results are doubtful; see the notes after them.", "structure": {"cell": {"a": 11.885, "b": 15.174, "c": 5.229, "beta": 115.28}, "sites": [["V", "2a", 0, 0, 0], ["V", "2b", 0, 0.3474, 0.5], ["H", "4c", 0.1395, 0.6504, 0.7324], ["H", "4c", 0.1388, 0.6915, 0.2313], ["Cl", "4c", 0.1128, 0.0846, 0.3405], ["Cl", "4c", 0.1151, 0.9164, 0.8827], ["Cl", "4c", 0.1178, 0.2662, 0.8452], ["Cl", "4c", 0.1207, 0.4262, 0.386], ["Cl", "4c", 0.1353, 0.7481, 0.4162], ["Cl", "4c", 0.1376, 0.5942, 0.9201]], "relaxed_in": "r²SCAN+U+rVV10 (U = 1 eV on V)", "before_relaxation": {"source": "a calculated one from the Alexandria database", "space_group": "C2/c", "cell": {"a": 13.436, "b": 16.767, "c": 5.617, "beta": 114.54}, "sites": [["V", "4e", 0, 0.1777, 0.25], ["H", "8f", 0.1455, 0.4822, 0.5105], ["Cl", "8f", 0.0996, 0.1035, 0.5722], ["Cl", "8f", 0.1034, 0.2512, 0.1358], ["Cl", "8f", 0.1452, 0.4333, 0.6918]]}}, "values": {"formation_energy_eV_per_atom": -0.925, "energy_above_hull_meV_per_atom": 12, "band_gap_eV": 0.74, "gap_is_direct": false, "least_direct_gap_eV": 0.89, "density_g_per_cm3": 2.07, "volume_Å3_per_atom": 23.69, "magnetic_order": "ferromagnetic", "kind_of_order_is_decided_in_this_method": false, "net_moment_μB_per_formula_unit": 1.0, "dimensions_of_bonding": 0, "is_polar": false, "nearest_neighbours_Å": {"H–Cl": 1.31, "V–Cl": 2.14}, "neighbours": {"V1 and V2": "4 Cl at 2.14 Å [VCl₄ tetrahedron]", "H1 and H2": "1 Cl at 1.31 Å, facing 1 Cl at 2.19 to 2.21 Å (Cl–H···Cl 177 to 178°)", "Cl1, Cl2, Cl3 and Cl4": "1 V at 2.14 Å", "Cl5 and Cl6": "1 H at 1.31 Å"}, "lowest_mixture_of_other_formulas": [{"formula": "VCl4", "space_group": "P2/m", "share_of_atoms": 0.556, "formation_energy_eV_per_atom": -1.225, "structure_is_by_analogy": true}, {"formula": "HCl", "space_group": "Cmc2_1", "share_of_atoms": 0.444, "formation_energy_eV_per_atom": -0.576, "structure_is_from": "the Materials Project"}], "energy_above_that_mixture_meV_per_atom": 12}, "notes_on_the_results": {"notes": ["Another state ties with parallel spins, which are shown by convention.", "The lowest orders that were compared lie within 1 meV per magnetic atom of each other, so in this method the crystal would order only below about 10 K, if at all, unless other pairs of spins couple more strongly.", "The crystal's structure is within 0.1 Å of space group C2/c.", "The crystal's relaxation began in space group C2/c with 18 atoms in the primitive cell, and didn't keep that symmetry.", "The strongest bonds, judged by their lengths, form separate VCl₄ and HCl groups, and the shortest contact between those is H–Cl at 2.19 Å. That joins two of one kind of part, and not parts of different kinds. Between atoms other than H it is Cl–Cl at 3.50 Å.", "The magnetic order is undecided, since the lowest states are too close to rank with confidence.", "The gap depends on the order: in r²SCAN+U+rVV10 and on the same k-points, another state, with opposed spins and no net moment, has a gap that is 0.18 eV wider.", "Occupations of the d shells' natural orbitals, out of 1 for each spin, with U = 1 eV on V: V2, majority 0.99, 0.35 × 2, 0.29, 0.28 and minority 0.29 × 2, 0.26, 0.20, 0.14; V1, majority 0.99, 0.35, 0.34, 0.29, 0.28 and minority 0.29 × 2, 0.26, 0.20, 0.14.", "The electrons with a U may settle in several states, and this is the lowest that a search found in this cell. The orbitals with a U have less symmetry than the starting structure, and the atoms were free to follow.", "The band gap is indirect, from a point near k = (0.51, 0, −0.53) to the zone-boundary point k = (0, 1, 0). Both edges of the gap belong to the majority spin. The least direct gap within one spin lies at a point near k = (0.43, 0.98, −0.4). Here k is in the reciprocal axes of the conventional cell."]}, "run_times": {"relaxation_and_ground_state": ["The learned potential PET-OMat, first guess at the structure, which DFT may not use (18 atoms): 11 s on 4 vCPUs (AMD EPYC).", "r²SCAN+U+rVV10 single point, 24 runs: from 7 s (18 atoms, 24 k-points, spin-polarised) to 79 s (36 atoms, 24 k-points, spin-polarised, light settings) on 16 vCPUs, summing to 13 min.", "r²SCAN+U+rVV10 single point, 2 runs (18 atoms, 12 k-points, spin-polarised, light settings): 29 to 37 s each on 4 vCPUs (Intel Xeon).", "r²SCAN+U+rVV10 search for the lowest filling of the orbitals, 3 runs (18 atoms, 9 k-points, spin-polarised, light settings): 83 s to 7.8 min each on 4 vCPUs (Intel Xeon), summing to 14 min.", "r²SCAN+U+rVV10 relaxation, 7 runs (spin-polarised): from 14 s (18 atoms, 54 k-points, 2 steps) to 94 s (36 atoms, 48 k-points, 2 steps) on 16 vCPUs, summing to 6.7 min.", "r²SCAN+U+rVV10 single point with band energies, 2 runs (18 atoms, 96 k-points, spin-polarised): 33 s (bands at 105 k-points) and 62 s (bands at 35 k-points) on 16 vCPUs.", "Together these used 6.7 vCPU-hours."]}}